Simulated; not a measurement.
{"formula": "C6H10N4", "space_group": "P2_1/c", "property": "orbital make-up of the electronic states", "method": {"name": "r²SCAN+rVV10, with Löwdin's projections of the states", "program": "our DFT code", "known_error": "In our tests on 61 crystals, our DFT code and VASP agreed within 0.05 eV on a centre and 1 point on a share nine times in ten, but another choice of orbitals often changes a share by 10 to 60% of itself, and typically moves a centre by 0.1 eV, or by 0.3 for an early metal's d and 0.7 for a metal's p."}, "notes": ["Our DFT code projects the states on free atoms' orbitals, made orthogonal by Löwdin's method, and our own script averages over energy, so counts and shares are approximate.", "A shell's centre is the mean energy of the middle 80% of its filled states, over all its element's atoms, and its marks are the means around their 10% and 90% points. Its count includes its share of the bonds, so a formally empty shell has one too.", "Energies are from the valence-band top, and states are counted down to −12 eV. A shell may have gaps between its marks, so its centre is a mean and needn't be a level. Weight in a distant band can pull a mark far out, and the centre too.", "The shares of the highest filled and the lowest empty state are means over any states that are degenerate with them. Those within 0.3 eV can differ, since a flatter band nearby can outweigh that state.", "The rest of the states lies in shells that aren't named, such as most elements' outer s, or in no orbital, as between the atoms.", "The remaining notes are on the crystal's structure and ground state.", "In a crystal of molecules, the gap in r²SCAN+rVV10 was typically 35 to 45% narrower than by G₀W₀ in our tests."], "caution": "Some of these results are doubtful; see the notes after them.", "structure": {"cell": {"a": 5.11, "b": 9.966, "c": 7.094, "beta": 120.44}, "sites": [["C", "4e", 0.0603, 0.0392, 0.1013], ["C", "4e", 0.0943, 0.151, 0.3824], ["C", "4e", 0.3977, 0.1688, 0.3858], ["H", "4e", 0.0108, 0.7468, 0.1197], ["H", "4e", 0.1256, 0.0953, 0.5258], ["H", "4e", 0.4321, 0.228, 0.8494], ["H", "4e", 0.4055, 0.6404, 0.9576], ["H", "4e", 0.5064, 0.0665, 0.1587], ["N", "4e", 0.107, 0.5746, 0.3181], ["N", "4e", 0.3541, 0.0769, 0.2117]], "relaxed_in": "r²SCAN+rVV10", "starting_structure": "a measured one from the Crystallography Open Database"}, "values": {"filled_shells": {"C 2p": {"electrons_per_atom": 2.7, "centre_eV": -5.93, "lower_mark_eV": -10.2, "upper_mark_eV": -3.4}, "H 1s": {"electrons_per_atom": 0.7, "centre_eV": -6.43, "lower_mark_eV": -11.0, "upper_mark_eV": -2.4}, "N 2p": {"electrons_per_atom": 3.8, "centre_eV": -4.5, "lower_mark_eV": -10.0, "upper_mark_eV": -0.3}}, "shares_within_0.3_eV_of_the_valence_band_top_percent": {"N 2p": 78, "H 1s": 13, "C 2p": 7, "the rest": 2}, "shares_within_0.3_eV_of_the_conduction_band_bottom_percent": {"N 2p": 52, "C 2p": 37, "H 1s": 6, "the rest": 6}, "shares_of_the_highest_filled_state_percent": {"N 2p": 78, "H 1s": 13, "C 2p": 7, "the rest": 2}, "shares_of_the_lowest_empty_state_percent": {"N 2p": 49, "C 2p": 37, "H 1s": 7, "the rest": 7}}, "ground_state": {"method": "r²SCAN+rVV10", "program": "our DFT code", "energy_above_hull_meV_per_atom": 173, "magnetic_order": "none"}, "notes_on_the_results": {"notes": ["What a shell has below the lowest energy that is counted, as in the 2s bands of N, O and F, is left out, so its count can be short. That limit may run through a band here, so the marks and centres of C 2p, H 1s and N 2p may depend on it.", "The remaining notes are on the crystal's structure and ground state.", "Its volume ends 6% smaller than in the measured structure from which it began. The calculation leaves out thermal and zero-point expansion.", "Another structure of this formula, a measured one (COD 4039025) in space group P2_1/c too, made of separate C₆H₁₀N₄ molecules whose atoms are bonded differently, lies 68 meV per atom below the crystal."]}, "run_times": {"this_property": ["Our DFT code, r²SCAN+rVV10 single point with density of states (40 atoms, 60 k-points, 594-point k-mesh for the density of states): 46 s on 16 vCPUs (AMD EPYC)."]}}